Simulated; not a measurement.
{"property": "core-level binding energies and their shifts (XPS)", "surface": "fluorinated monoclinic HfO₂(001), with 7.6 bridging F per nm²", "species": "Hhfac (hexafluoroacetylacetone (enol)), adsorbed whole. 1 of its O is bonded to 1 Hf of the surface; 1 of its C is bonded to 1 O of the surface; 1 of its F is bonded to 1 Hf of the surface.", "structure_from": "r²SCAN+rVV10 in our DFT code relaxed it, after a search with a learned potential. It's the lowest structure found in which the adsorbate stays whole, but the search also met a lower product of a reaction. In that functional it lies at -1.38 eV from the clean slab and the free adsorbate.", "series": ["Core levels after adsorption of Hhfac on monoclinic HfO₂(001), changing how the surface is ended"], "slab": "The slab was cut from the bulk crystal, with 4 trilayers, of which the lowest is held. Water was split on it, at places that were sought with the learned potential PET-MAD and ranked in r²SCAN+rVV10, and each OH was then replaced by F. Its back has the same ending, which is held too. Here its cell has 22 F, 58 O, 32 Hf, 5 C and 2 H in all, on 1.06 nm², which makes 0.95 of the added species per nm². A form in which half of the F have changed places with O is lower by about 0.01 eV for each F. The clean face is metastable, as a rearranged form of a slab of 104 atoms lies about 0.2 eV lower in r²SCAN+rVV10.", "definition": "A binding energy is the energy that takes one electron out of that atom's core shell, with the other electrons relaxed and the nuclei held, as in the main line of an X-ray photoelectron spectrum (XPS). It counts from the clean face's vacuum level, with the substrate's own lines held where they are on the clean face, as spectra are aligned in practice. A measured spectrum counts from the sample's Fermi level, and so lies several eV lower, so it's the distances between the lines here, the substrate's included, that compare with one. A shift is this line less the other, so that a positive one is a higher binding energy. Its initial-state part is the change in the depth of the shell's Kohn–Sham level without a hole, and its final-state part is the rest, which is negative where the hole is better screened. Satellites, multiplets and vibrations are left out.", "method": "Plane-wave PAW DFT in VASP 6.6.1, in r²SCAN, HSE06 and PBEsol, all on that one structure, with a cutoff of 450 eV, real-space projectors, Gaussian smearing of 0.05 eV, the Γ point, and the Coulomb kernel cut off across the vacuum. The PAW files are F, O, Hf_sv_GW, C and H. Each energy is the difference of two self-consistent total energies, with and without the hole (ΔSCF). The hole is spherical and has no spin, and the rest of the core is frozen. The runs have no spin. The electron leaves the slab. Our own classical correction turns the thin slab, with a hole in every cell, into a thick solid with one hole. It treats the hole as a charge in a layered dielectric (after Komsa and Pasquarello, Phys. Rev. Lett. 110, 095505, 2013), whose permittivity is the slab's own answer to a field in r²SCAN. With a hole the bands' fillings are held, with few or no empty bands, so VASP's warnings of too few bands and of their order are expected. The energy is minimised until a step gains under 3 meV, or for at most 16 steps (twice, if those still gain over 30), in PBEsol from the ground state's orbitals, and then in each other functional from the last one's. That aims at the state which grows out of the ground state, though where the hole pulls an empty level down, electrons can drift into it. Charges are Bader's, from critic2, and count the hole's own. They're only a rough guide to a shift, since a hole makes its atom's basin swell, and the border between two atoms of one element moves easily. So a species' gain of Bader electrons overstates what the hole draws from the slab, most of all where its atom is bonded to the surface. A bond here is a distance within about 0.4 Å of the sum of two covalent radii.", "scale": "The calculation gives only differences, so each functional is made to match one measured line of each element, which no shift depends on: F 1s at 694.31 eV in HF gas (as given by Beach, 1985); O 1s at 539.9 eV in H2O gas (as given by Ozaki et al., 2016); C 1s at 290.84 eV in CH4 gas (as given by Wang and Chong, 2025); Hf 4f7/2 at 14.2 eV from the Fermi level in hafnium (as given by the X-Ray Data Booklet), with HSE06 made to match r²SCAN on HfCl4 gas instead. ", "known_errors": "Our lab check was on OH, water and small molecules on oxides, half of them on TiO₂. r²SCAN missed 14 measured shifts between two lines of one element in one sample by 0.30 eV on average, or 11% of their mean size (HSE06 by 0.31 eV and PBEsol by 0.29 eV), and by 1.1 at most, and had the right sign in 14 of the 14 of 0.2 eV or more. It missed 4 distances between lines of unlike elements by 0.34 eV on average, or 0.16% (HSE06 by 0.26 eV and PBEsol by 0.53 eV), and by 0.5 at most. That met our own marks. It had no case like this one, with such a species on this sort of substrate, so these values' errors may be larger. A transition metal's own line in a compound is less sure: r²SCAN missed 6 measured shifts of Ti, Cr, Fe and Co between gases by 0.45 eV on average, or 18% (HSE06 by 0.30 eV). The scale of Hf is set in a metallic crystal, and carries over to other materials less well. On such scales r²SCAN's binding energies of gases were off from measurements by -0.1 to +0.1 eV for Sn, -1.2 to -0.3 eV for Ti, -1.1 to -0.3 eV for Cr, +0.3 to +0.4 eV for Fe and +0.2 to +0.9 eV for Co (at most 0.3%), and no other element was tested. A distance between such a line and another element's has that error too, and shifts between like compounds should be surer. On the molecules by which we chose the PAW files, r²SCAN's shifts differed on average from those of all-electron PySCF, whose whole core relaxes, by 0.03 eV for F (3%; 8 molecules; 0.01 eV in the final-state part alone), 0.03 eV for O (2%; 8 molecules; 0.05 eV in the final-state part alone), 0.05 eV for C (1%; 10 molecules; 0.03 eV in the final-state part alone) and 0.04 eV for Hf (2%; 3 molecules; 0.25 eV in the final-state part alone). In tests on a few insulators and semiconductors, a line moved by 0.03 eV on average and 0.16 at most with the holes twice as far apart, at the same coverage (21 holes, in PBEsol); by 0.03 eV on average and 0.10 at most with a thicker slab (9 holes, in PBEsol); by 0.01 eV on average and 0.08 at most with a finer k-mesh (15 holes, in PBEsol); by 0.03 eV on average and 0.13 at most with a cutoff of 600 eV and exact projectors (9 holes, in r²SCAN). Between our thin slabs of one compound, the distance of the substrate's own lines from each other varies by up to about 0.4 eV (0.7 in SrTiO₃). No shift of a surface species from a free molecule was checked against measurements, and such a one also has the error of the face's vacuum level. The lines are for this coverage, and include the field of the species in the other cells. In three PBEsol tests outside metals, a quarter of the coverage moved a line by 0.14 to 0.37 eV, or 14 to 27% of the species' change to the vacuum level. A line also depends on its structure: bonds 0.02 Å shorter moved one molecule's Hf 4f by 0.22 eV.", "substrate": {"about": "Its own lines are of a hole on one atom near the clean slab's middle, which is only 5 Å under its outermost atoms, moved by their initial-state shifts to the mean of that element's atoms there.", "binding_energy_eV": {"Hf 4f7/2": {"r²SCAN": 22.56, "HSE06": 22.59, "PBEsol": 22.15}, "O 1s": {"r²SCAN": 536.44, "HSE06": 536.48, "PBEsol": 536.52}}, "standard_deviation_of_those_atoms'_levels_in_r²SCAN_eV": {"Hf": 0.04, "O": 0.17}, "electronic_permittivity_in_the_slab's_middle_in_r²SCAN": 4.3, "change_of_the_vacuum_level_from_the_clean_face's_in_r²SCAN_eV": -0.11}, "lines": [{"line": "F 1s", "atom": "F1", "which_is": "F in Hhfac, bonded to C, and to Hf of the surface", "atoms_like_it_with_itself": 1, "bond_lengths_ang": {"C": [1.42], "surface Hf": [2.41]}, "height_over_the_clean_face's_outermost_heavy_atom_ang": 1.1, "binding_energy_eV": {"r²SCAN": 694.07, "HSE06": 694.1, "PBEsol": 693.96}, "shifts": [{"from": "free Hhfac's F bonded to C (the mean of 3 such atoms, at 694.56 eV in r²SCAN, which lie from 694.52 to 694.63)", "eV": {"r²SCAN": -0.49, "HSE06": -0.49, "PBEsol": -0.56}, "initial-state_part_in_r²SCAN_eV": 1.09, "final-state_part_in_r²SCAN_eV": -1.58}], "in_r²SCAN": {"bader_charge_without_and_with_the_hole_e": [-0.66, 0.04], "species'_gain_of_bader_electrons_with_the_hole": 0.12, "correction_for_the_hole's_images_already_included_eV": 3.33}}, {"line": "O 1s", "atom": "O2", "which_is": "O in Hhfac, bonded to C, and to Hf of the surface", "atoms_like_it_with_itself": 1, "bond_lengths_ang": {"C": [1.32], "surface Hf": [2.06]}, "hydrogen_bonds": ["accepted from O, 2.08 Å from the H"], "height_over_the_clean_face's_outermost_heavy_atom_ang": 1.0, "binding_energy_eV": {"r²SCAN": 537.31, "HSE06": 537.27, "PBEsol": 537.36}, "shifts": [{"from": "the substrate's own line", "eV": {"r²SCAN": 0.87, "HSE06": 0.79, "PBEsol": 0.84}, "initial-state_part_in_r²SCAN_eV": 0.0, "final-state_part_in_r²SCAN_eV": 0.87}, {"from": "free Hhfac's O bonded to C", "eV": {"r²SCAN": -1.6, "HSE06": -1.64, "PBEsol": -1.59}, "initial-state_part_in_r²SCAN_eV": -0.45, "final-state_part_in_r²SCAN_eV": -1.15}], "in_r²SCAN": {"bader_charge_without_and_with_the_hole_e": [-1.24, -0.72], "species'_gain_of_bader_electrons_with_the_hole": 0.23, "correction_for_the_hole's_images_already_included_eV": 3.27}}, {"line": "C 1s", "atom": "C3", "which_is": "C in Hhfac, bonded to O and 2 C, and to O of the surface", "atoms_like_it_with_itself": 1, "bond_lengths_ang": {"O": [1.39], "C": [1.49, 1.55], "surface O": [1.45]}, "height_over_the_clean_face's_outermost_heavy_atom_ang": 1.3, "binding_energy_eV": {"r²SCAN": 294.73, "HSE06": 294.95, "PBEsol": 294.6}, "shifts": [{"from": "free Hhfac's C bonded to O and 2 C (the one at 294.33 eV in r²SCAN, 1.31, 1.36 and 1.52 Å from its heavy neighbours)", "eV": {"r²SCAN": 0.4, "HSE06": 0.47, "PBEsol": 0.34}, "initial-state_part_in_r²SCAN_eV": 1.35, "final-state_part_in_r²SCAN_eV": -0.95}], "in_r²SCAN": {"bader_charge_without_and_with_the_hole_e": [1.05, -0.02], "species'_gain_of_bader_electrons_with_the_hole": 0.56, "correction_for_the_hole's_images_already_included_eV": 3.33}}, {"line": "F 1s", "atom": "F4", "which_is": "F in Hhfac, bonded to C", "atoms_like_it_with_itself": 3, "bond_lengths_ang": {"C": [1.37]}, "height_over_the_clean_face's_outermost_heavy_atom_ang": 1.2, "binding_energy_eV": {"r²SCAN": 693.0, "HSE06": 693.02, "PBEsol": 692.9}, "shifts": [{"from": "free Hhfac's F bonded to C (the mean of 3 such atoms, at 694.42 eV in r²SCAN)", "eV": {"r²SCAN": -1.42, "HSE06": -1.46, "PBEsol": -1.48}, "initial-state_part_in_r²SCAN_eV": -0.1, "final-state_part_in_r²SCAN_eV": -1.32}], "in_r²SCAN": {"bader_charge_without_and_with_the_hole_e": [-0.67, 0.05], "species'_gain_of_bader_electrons_with_the_hole": 0.1, "range_of_the_like_atoms'_initial-state_shifts_from_this_one_eV": [-0.07, 0.0], "correction_for_the_hole's_images_already_included_eV": 3.38}}, {"line": "F 1s", "atom": "F5", "which_is": "F in Hhfac, bonded to C", "atoms_like_it_with_itself": 2, "bond_lengths_ang": {"C": [1.31]}, "height_over_the_clean_face's_outermost_heavy_atom_ang": 1.7, "binding_energy_eV": {"r²SCAN": 694.31, "HSE06": 694.34, "PBEsol": 694.22}, "shifts": [{"from": "free Hhfac's F bonded to C (the mean of 3 such atoms, at 694.56 eV in r²SCAN, which lie from 694.52 to 694.63)", "eV": {"r²SCAN": -0.25, "HSE06": -0.25, "PBEsol": -0.3}, "initial-state_part_in_r²SCAN_eV": 0.72, "final-state_part_in_r²SCAN_eV": -0.97}], "in_r²SCAN": {"bader_charge_without_and_with_the_hole_e": [-0.65, 0.07], "species'_gain_of_bader_electrons_with_the_hole": 0.12, "correction_for_the_hole's_images_already_included_eV": 3.4}}, {"line": "O 1s", "atom": "O6", "which_is": "O in Hhfac, bonded to H and C", "atoms_like_it_with_itself": 1, "bond_lengths_ang": {"H": [0.97], "C": [1.39]}, "hydrogen_bonds": ["donated to O, 2.08 Å from the H"], "height_over_the_clean_face's_outermost_heavy_atom_ang": 1.6, "binding_energy_eV": {"r²SCAN": 539.14, "HSE06": 539.17, "PBEsol": 539.07}, "shifts": [{"from": "the substrate's own line", "eV": {"r²SCAN": 2.7, "HSE06": 2.69, "PBEsol": 2.55}, "initial-state_part_in_r²SCAN_eV": 0.99, "final-state_part_in_r²SCAN_eV": 1.71}, {"from": "free Hhfac's O bonded to H and C", "eV": {"r²SCAN": -1.3, "HSE06": -1.24, "PBEsol": -1.33}, "initial-state_part_in_r²SCAN_eV": -0.47, "final-state_part_in_r²SCAN_eV": -0.83}], "in_r²SCAN": {"bader_charge_without_and_with_the_hole_e": [-1.2, null], "species'_gain_of_bader_electrons_with_the_hole": 0.22, "correction_for_the_hole's_images_already_included_eV": 3.35}}, {"line": "C 1s", "atom": "C7", "which_is": "C in Hhfac, bonded to O and 2 C", "atoms_like_it_with_itself": 1, "bond_lengths_ang": {"O": [1.32], "C": [1.34, 1.52]}, "height_over_the_clean_face's_outermost_heavy_atom_ang": 1.7, "binding_energy_eV": {"r²SCAN": 292.33, "HSE06": 292.48, "PBEsol": 292.27}, "shifts": [{"from": "free Hhfac's C bonded to O and 2 C (the one at 294.47 eV in r²SCAN, 1.23, 1.43 and 1.54 Å from its heavy neighbours)", "eV": {"r²SCAN": -2.14, "HSE06": -2.25, "PBEsol": -2.09}, "initial-state_part_in_r²SCAN_eV": -0.86, "final-state_part_in_r²SCAN_eV": -1.28}], "in_r²SCAN": {"bader_charge_without_and_with_the_hole_e": [0.59, -0.46], "species'_gain_of_bader_electrons_with_the_hole": 0.21, "correction_for_the_hole's_images_already_included_eV": 3.38}}, {"line": "C 1s", "atom": "C8", "which_is": "C in Hhfac, bonded to 3 F and C", "atoms_like_it_with_itself": 1, "bond_lengths_ang": {"F": [1.33, 1.34, 1.37], "C": [1.52]}, "height_over_the_clean_face's_outermost_heavy_atom_ang": 2.2, "binding_energy_eV": {"r²SCAN": 297.64, "HSE06": 297.92, "PBEsol": 297.4}, "shifts": [{"from": "free Hhfac's C bonded to 3 F and C (the one at 298.76 eV in r²SCAN, 1.32, 1.34, 1.35 and 1.54 Å from its heavy neighbours)", "eV": {"r²SCAN": -1.12, "HSE06": -1.13, "PBEsol": -1.15}, "initial-state_part_in_r²SCAN_eV": -0.06, "final-state_part_in_r²SCAN_eV": -1.06}], "in_r²SCAN": {"bader_charge_without_and_with_the_hole_e": [1.83, 0.87], "species'_gain_of_bader_electrons_with_the_hole": 0.15, "correction_for_the_hole's_images_already_included_eV": 3.48}}, {"line": "C 1s", "atom": "C9", "which_is": "C in Hhfac, bonded to 3 F and C", "atoms_like_it_with_itself": 1, "bond_lengths_ang": {"F": [1.31, 1.32, 1.42], "C": [1.55]}, "height_over_the_clean_face's_outermost_heavy_atom_ang": 1.9, "binding_energy_eV": {"r²SCAN": 298.45, "HSE06": 298.75, "PBEsol": 298.2}, "shifts": [{"from": "free Hhfac's C bonded to 3 F and C (the one at 299.11 eV in r²SCAN, 1.34, 1.34, 1.34 and 1.52 Å from its heavy neighbours)", "eV": {"r²SCAN": -0.66, "HSE06": -0.61, "PBEsol": -0.69}, "initial-state_part_in_r²SCAN_eV": 0.53, "final-state_part_in_r²SCAN_eV": -1.19}], "in_r²SCAN": {"bader_charge_without_and_with_the_hole_e": [1.83, 0.91], "species'_gain_of_bader_electrons_with_the_hole": 0.19, "correction_for_the_hole's_images_already_included_eV": 3.4}}, {"line": "C 1s", "atom": "C10", "which_is": "C in Hhfac, bonded to H and 2 C", "atoms_like_it_with_itself": 1, "bond_lengths_ang": {"H": [1.08], "C": [1.34, 1.49]}, "height_over_the_clean_face's_outermost_heavy_atom_ang": 1.9, "binding_energy_eV": {"r²SCAN": 290.04, "HSE06": 290.12, "PBEsol": 290.07}, "shifts": [{"from": "free Hhfac's C bonded to H and 2 C", "eV": {"r²SCAN": -1.75, "HSE06": -1.71, "PBEsol": -1.73}, "initial-state_part_in_r²SCAN_eV": -0.42, "final-state_part_in_r²SCAN_eV": -1.33}], "in_r²SCAN": {"bader_charge_without_and_with_the_hole_e": [0.16, -1.19], "species'_gain_of_bader_electrons_with_the_hole": 0.21, "correction_for_the_hole's_images_already_included_eV": 3.38}}, {"line": "Hf 4f7/2", "atom": "Hf11", "which_is": "surface Hf bonded to 4 O and 2 F, and to F of the species", "atoms_like_it_with_itself": 1, "bond_lengths_ang": {"O": [2.02, 2.05, 2.07, 2.18], "F": [2.05, 2.07], "species F": [2.41]}, "height_over_the_clean_face's_outermost_heavy_atom_ang": -1.1, "binding_energy_eV": {"r²SCAN": 23.31, "HSE06": 23.42, "PBEsol": 22.85}, "shifts": [{"from": "the substrate's own line", "eV": {"r²SCAN": 0.75, "HSE06": 0.83, "PBEsol": 0.7}, "initial-state_part_in_r²SCAN_eV": 0.49, "final-state_part_in_r²SCAN_eV": 0.26}], "in_r²SCAN": {"bader_charge_without_and_with_the_hole_e": [2.69, 2.85], "correction_for_the_hole's_images_already_included_eV": 2.98}}, {"line": "O 1s", "atom": "O12", "which_is": "surface O bonded to 2 Hf, and to C of the species", "atoms_like_it_with_itself": 1, "bond_lengths_ang": {"Hf": [2.07, 2.17], "species C": [1.45]}, "height_over_the_clean_face's_outermost_heavy_atom_ang": -0.1, "binding_energy_eV": {"r²SCAN": 537.96, "HSE06": 538.05, "PBEsol": 537.97}, "shifts": [{"from": "the substrate's own line", "eV": {"r²SCAN": 1.52, "HSE06": 1.57, "PBEsol": 1.46}, "initial-state_part_in_r²SCAN_eV": 1.0, "final-state_part_in_r²SCAN_eV": 0.52}], "in_r²SCAN": {"bader_charge_without_and_with_the_hole_e": [-1.2, -0.72], "correction_for_the_hole's_images_already_included_eV": 3.12}}, {"line": "Hf 4f7/2", "atom": "Hf13", "which_is": "surface Hf bonded to 4 O and 2 F, and to O of the species", "atoms_like_it_with_itself": 1, "bond_lengths_ang": {"O": [1.94, 2.08, 2.21, 2.41], "F": [2.09, 2.19], "species O": [2.06]}, "height_over_the_clean_face's_outermost_heavy_atom_ang": -0.9, "binding_energy_eV": {"r²SCAN": 22.48, "HSE06": 22.51, "PBEsol": 22.07}, "shifts": [{"from": "the substrate's own line", "eV": {"r²SCAN": -0.08, "HSE06": -0.08, "PBEsol": -0.08}, "initial-state_part_in_r²SCAN_eV": -0.32, "final-state_part_in_r²SCAN_eV": 0.24}], "in_r²SCAN": {"bader_charge_without_and_with_the_hole_e": [2.68, 2.84], "correction_for_the_hole's_images_already_included_eV": 3.02}}], "agreement_of_the_functionals": {"shifts_whose_sign_they_agree_on": 14, "shifts_whose_sign_they_disagree_on": 0, "other_shifts_within_0.1_eV_of_zero_in_one_or_more": 1, "their_mean_span": "0.08 eV, or 7% of the shifts' mean size"}, "clean_face's_top_atoms'_binding_energies_in_r²SCAN_eV": ["F bonded to 2 Hf, 0.0 Å deep: 690.91", "Hf bonded to 4 O and 2 F, 1.1 Å deep: 22.73", "O bonded to 2 Hf, 0.2 Å deep: 535.68", "Hf bonded to 5 O and 2 F, 1.4 Å deep: 22.87", "O bonded to 3 Hf, 1.7 Å deep: 536.38", "O bonded to 4 Hf, 2.5 Å deep: 536.84", "F bonded to 2 Hf, 0.6 Å deep: 691.46"], "structure": {"about": "In Å, with z along the outward normal. The atoms with lines are numbered, and the rest of the species and the slab's nearest atoms follow.", "cell_ang": [[10.179, 0.0, 0.0], [0.0, 10.368, 0.0], [0.0, 0.0, 24.0]], "atoms": ["F1 0.00 0.00 0.00", "O2 -4.95 -0.23 -0.14", "C3 -2.27 0.65 0.20", "F4 -4.58 -3.23 0.09", "F5 -0.34 2.07 0.58", "O6 -3.05 1.77 0.47", "C7 -4.09 -0.96 0.55", "C8 -4.60 -2.29 1.08", "C9 -0.84 0.87 0.75", "C10 -2.82 -0.61 0.78", "Hf11 -0.66 -0.51 -2.26", "O12 -2.10 0.58 -1.25", "Hf13 -5.79 -0.43 -2.01", "F -0.70 0.51 2.01", "F -3.84 -2.76 2.07", "F -5.85 -2.21 1.52", "H -2.18 -1.25 1.35", "H -3.96 1.45 0.58", "O -7.26 0.66 -1.36", "O 0.55 0.98 -2.86", "O -1.21 -1.94 -3.63", "F 0.99 -1.66 -1.88", "F -1.57 -2.02 -1.17", "O -4.54 1.02 -2.84", "F -6.83 -2.01 -1.12", "Hf -2.85 2.11 -2.60", "O -1.78 0.57 -3.79", "F -3.97 -1.64 -2.06", "O -6.31 -1.92 -3.56", "O -6.86 0.62 -3.90", "F -1.64 3.17 -1.26", "F -9.21 3.53 -1.77", "F -4.11 3.57 -1.79", "O -4.45 -4.24 -2.88", "O -7.08 -4.54 -1.37", "Hf -2.73 -3.20 -2.57", "Hf -7.87 2.05 -2.54", "O -1.92 -4.56 -1.38", "Hf -0.16 1.69 -4.79", "Hf -7.81 -3.15 -2.56", "Hf -2.38 -0.95 -5.24", "Hf -5.28 1.67 -4.79"]}, "run_times": ["the ground state of a slab in VASP, in PBEsol and then r²SCAN and then HSE06, with its answer to a field (119 atoms): 2,278 s on 16 vCPUs (Intel Xeon).", "a core hole of a slab in VASP, in PBEsol and then r²SCAN and then HSE06, 13 runs (119 atoms): 1,241 to 1,855 s each on 16 vCPUs (AMD EPYC, Intel Xeon)."]}